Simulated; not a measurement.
{"formula": "BaMoO4", "space_group": "I4_1/amd", "property": "relaxed structure and formation energy", "method": {"name": "r²SCAN", "program": "dft", "known_error": "On oxides and halides in our tests, it missed measured formation enthalpies by 0.07 eV per atom and volumes by 1% on average. Its competing phases and elements may have used one too. Put on one zero, their energies agreed within 0.13 meV per atom in nine of ten, but about one magnetic run in fifty ended in another state."}, "notes": ["A learned potential took the relaxation's first steps, and DFT finished it. No distortion of lower symmetry was looked for, except any that an order of spins or orbitals brings, so the crystal may be unstable against one.", "The hull is built from a list of measured and predicted phases of these elements, in the same method. Most of those were relaxed by a learned potential and then loosely by DFT, which in a few left the potential's cell as it was.", "In our tests the cohesive energies of 22 transition metals missed by 0.4 eV per atom on average, and a compound carries its elements' errors in proportion.", "The formation energy is relative to bcc Ba, bcc Mo and O₂ molecules.", "In a wide-gap oxide of Ti, V, Nb, Ta, Mo or W, the gap in r²SCAN is typically 0 to 15% below the measured edge of absorption, by our tests."], "structure": {"origin_choice": 2, "cell": {"a": 8.018, "c": 7.14}, "sites": [["Ba", "4a", 0, 0.75, 0.125], ["Mo", "4b", 0, 0.25, 0.375], ["O", "16h", 0, 0.076, 0.2227]], "relaxed_in": "r²SCAN", "before_relaxation": {"source": "a calculated one from the Open Quantum Materials Database", "space_group": "I4_1/amd", "origin_choice": 2, "cell": {"a": 7.929, "c": 7.105}, "sites": [["Ba", "4a", 0, 0.75, 0.125], ["Mo", "4b", 0, 0.25, 0.375], ["O", "16h", 0, 0.0727, 0.2202]]}}, "values": {"formation_energy_eV_per_atom": -2.726, "energy_above_hull_meV_per_atom": 35, "cohesive_energy_eV_per_atom": 5.9, "band_gap_eV": 4.36, "gap_is_direct": false, "least_direct_gap_eV": 4.39, "density_g_per_cm3": 4.3, "volume_Å3_per_atom": 19.13, "magnetic_order": "none", "dimensions_of_bonding": 3, "is_polar": false, "nearest_neighbours_Å": {"Mo–O": 1.77, "Ba–O": 2.71}, "neighbours": {"Ba": "8 O (4 at 2.71 and 4 at 2.85 Å) [distorted BaO₈ triangular dodecahedron]", "Mo": "4 O at 1.77 Å [MoO₄ tetrahedron, angles 104 to 112°]", "O": "1 Mo at 1.77 Å and 2 Ba at 2.71 and 2.85 Å"}, "shortest_distances_of_other_pairs_Å": {"Ba–Mo": 3.57}, "lowest_mixture_of_other_formulas": [{"formula": "Ba3Mo2O9", "space_group": "R-3c", "share_of_atoms": 0.667, "formation_energy_eV_per_atom": -2.788, "structure_is_by_analogy": true}, {"formula": "BaMo3O10", "space_group": "P2_1/c", "share_of_atoms": 0.333, "formation_energy_eV_per_atom": -2.359, "structure_is_from": "the Materials Project"}], "energy_above_that_mixture_meV_per_atom": -81}, "measured": ["Measured on BaMoO4 (I41/a): band gap 4.43 eV (Urbach fit of absorption edge).", "Measured on BaMoO4 (I41/a): density 4.975 g/cm³ (298 K).", "Measured on BaMoO4 (scheelite, I41/a): density 4.975 g/cm³.", "Measured on BaMoO4 (scheelite, tetragonal, I41/a): formation enthalpy -1550 kJ/mol (powder, 298.15 K, solution calorimetry).", "Measured on BaMoO4 (I41/a): formation enthalpy -370 kcal/mol (298 K).", "Measured on BaMoO4 (scheelite, I41/a): optical gap 4.3 eV (powder, solid-state synthesis at 900 C, crystallite size 154 nm, UV-Vis absorption).", "Measured on BaMoO4 (scheelite, I41/a): optical gap 4.47 eV (powder, ball-milled 30 min at 850 rpm, crystallite size 27 nm, UV-Vis absorption).", "Measured on BaMoO4 (scheelite, I41/a): optical gap 4.5 eV (powder, ball-milled 5 h at 500 rpm, crystallite size 24 nm, UV-Vis absorption).", "Measured on BaMoO4 (I41/a): volume 16.67 Å³/atom (298 K, diffraction)."], "notes_on_the_results": {"notes": ["Through its 8 O, Ba shares edges with 4 Ba and 2 Mo, and corners with 4 Mo. Through its 4 O, Mo shares edges with 2 Ba, and corners with 4 Ba.", "The crystal lies 35 meV per atom above another structure of this formula, a measured one (COD 2300459) in space group I4_1/a. That structure has a formation energy of −2.761 eV per atom and 16.8 Å³ per atom, and is listed with 12 atoms in its primitive cell. On its own mesh of k-points, that structure's gap is 4.5 eV in r²SCAN.", "No moments survive from a start with parallel spins.", "The band gap is indirect, from the zone-boundary point k = (0.5, 0, 0.5) to Γ. The least direct gap lies at Γ. Here k is in the reciprocal axes of the conventional cell."]}, "run_times": {"relaxation_and_ground_state": ["The learned potential PET-MAD, first guess at the structure, which DFT may not use (12 atoms): 10 s on 4 vCPUs (Intel Xeon).", "r²SCAN single point, 2 runs (12 atoms): 7 s (45 k-points, spin-polarised) and 8 s (192 k-points) on 4 vCPUs (AMD EPYC).", "r²SCAN relaxation (12 atoms, 45 k-points, 5 steps): 8 s on 4 vCPUs (AMD EPYC).", "r²SCAN single point with band energies, 2 runs (12 atoms, 45 k-points): 7 s (bands at 10 k-points) and 8 s (bands at 35 k-points) on 4 vCPUs (AMD EPYC).", "Together these used 3.2 vCPU-minutes."]}}